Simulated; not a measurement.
{"formula": "BaV(BO3)2", "space_group": "R-3", "property": "band gap", "method": {"name": "HSE06, without phonons or spin–orbit coupling", "program": "dft", "known_error": "In our tests on seven magnetic oxides of Ti or V, HSE06's gap was 0.9 to 2.2 eV wider than the measured one."}, "notes": ["The least direct gap is taken within one spin.", "HSE06's band edges were sought on its k-mesh, at points where the ground state's bands lie at or near their edges, and where its own levels pointed to a narrower gap. So a place that symmetry doesn't fix is usually taken from those bands, and is only rough.", "Excitations within a partly filled d shell can absorb light far below this gap.", "Coordinates of k are in the reciprocal axes of the conventional cell.", "The remaining notes are on the crystal's structure and ground state.", "r²SCAN+U can choose the wrong magnetic order, or give one to a crystal that really has none.", "A U can give moments to a compound with one d electron that really has none, as it does the metal SrVO₃, and VO₂, whose ions really pair."], "caution": "The crystal's structure or ground state is in some doubt; see the notes after the results.", "structure": {"cell": {"a": 5.019, "c": 16.246}, "sites": [["Ba", "3a", 0, 0, 0], ["V", "3b", 0, 0, 0.5], ["B", "6c", 0, 0, 0.2321], ["O", "18f", 0.0218, 0.4733, 0.9029]], "relaxed_in": "r²SCAN+U (U = 1 eV on V)", "starting_structure": "a calculated one from the Alexandria database"}, "values": {"band_gap_eV": 2.74, "gap_type": "indirect", "valence_top_at": "near k = (0.3, 0.36, 0.08)", "conduction_bottom_at": "zone-boundary point k = (0, 0.5, 1)", "least_direct_gap_eV": 2.92, "least_direct_gap_at": "zone-boundary point k = (0, 0.5, 1)", "sizes_of_the_largest_moments_within_atomic_spheres_μB": {"V": 0.82}}, "ground_state": {"method": "r²SCAN+U", "program": "dft", "energy_above_hull_meV_per_atom": 41, "band_gap_eV": 1.07, "magnetic_order": "ferromagnetic", "kind_of_order_is_decided_in_this_method": false}, "notes_on_the_results": {"notes": ["Both edges belong to the majority spin.", "The remaining notes are on the crystal's structure and ground state.", "The magnetic order is undecided, since the lowest states are too close to rank with confidence.", "The gap depends on the order: in r²SCAN+U and on the same k-points, another state, with opposed spins and no net moment, has a gap that is 0.09 eV wider."]}, "run_times": {"this_property": ["HSE06 single point with band energies (10 atoms, 4×4×4 k-mesh, bands at 1 k-point, spin-polarised): 16 s on 16 vCPUs (AMD EPYC)."]}}